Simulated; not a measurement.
{"formula": "Ba3GaSn3", "space_group": "C2/m", "property": "electric field gradients and quadrupole couplings", "method": {"name": "r²SCAN", "program": "dft", "known_error": "In our tests on 74 crystals, 83 quadrupole couplings of various elements lay typically 10% from the measured ones, and within 25% four times in five, though small ones can be far off."}, "notes": ["The gradients are for atoms at rest. Vzz is the tensor's principal value of largest size. A coupling is the size of eQVzz/h, for the isotope's tabulated quadrupole moment Q (Stone, IAEA, INDC(NDS)-0833, 2021). A site's number counts its element's sites in the structure's order.", "Spin–orbit coupling is left out, which can move the gradients at and beside Sn. In our tests it moved some heavy elements' by next to nothing, and Bi's in Bi₂Se₃ by over half."], "structure": {"cell": {"a": 12.841, "b": 5.107, "c": 16.22, "beta": 109.98}, "sites": [["Ba", "4i", 0.0215, 0, 0.3895], ["Ba", "4i", 0.1039, 0, 0.9217], ["Ba", "4i", 0.2342, 0, 0.2334], ["Ga", "4i", 0.2794, 0, 0.608], ["Sn", "4i", 0.3297, 0, 0.4532], ["Sn", "4i", 0.3966, 0, 0.9222], ["Sn", "4i", 0.4707, 0, 0.7651]], "relaxed_in": "r²SCAN", "starting_structure": "a calculated one from the Alexandria database"}, "values": {"sites": {"Ba1": {"Vzz_1e21_V_per_m2": 6.3, "asymmetry": 0.6, "isotope": "137Ba", "quadrupole_coupling_size_MHz": 35.9, "highest_NQR_line_MHz": 19.0}, "Ba2": {"Vzz_1e21_V_per_m2": -2.83, "asymmetry": 0.31, "isotope": "137Ba", "quadrupole_coupling_size_MHz": 16.2, "highest_NQR_line_MHz": 8.2}, "Ba3": {"Vzz_1e21_V_per_m2": -5.21, "asymmetry": 0.29, "isotope": "137Ba", "quadrupole_coupling_size_MHz": 29.8, "highest_NQR_line_MHz": 15.1}, "Ga": {"Vzz_1e21_V_per_m2": -1.65, "asymmetry": 0.01, "Vzz_axis": "towards a neighbouring Sn", "isotope": "69Ga", "quadrupole_coupling_size_MHz": 6.81, "highest_NQR_line_MHz": 3.4}, "Sn1": {"Vzz_1e21_V_per_m2": 12.8, "asymmetry": 0.41}, "Sn2": {"Vzz_1e21_V_per_m2": -19.3, "asymmetry": 0.67}, "Sn3": {"Vzz_1e21_V_per_m2": -20.2, "asymmetry": 0.51}}}, "ground_state": {"method": "r²SCAN", "program": "dft", "energy_above_hull_meV_per_atom": 46, "magnetic_order": "none"}, "notes_on_the_results": {"notes": ["By Löwdin's projections, Ga's p orbital along the axis of Vzz holds 0.73 electrons, and the two across it 0.70 each on average. These counts move charge from anions to cations, so they compare only between sites with like neighbours, and to about 0.03 electron. In our tests an imbalance of under 0.2 electron followed the gradient poorly.", "At Ba1, Ba2, Ba3, Sn1, Sn2 and Sn3, a coarser mesh of k-points may change the gradient by up to a quarter, or by 0.04 × 10²¹ V/m² where it is small."]}, "run_times": {"this_property": ["r²SCAN single point with electric field gradients, 2 runs (14 atoms): 17 s (200 k-points) and 27 s (441 k-points) on 16 vCPUs (AMD EPYC).", "r²SCAN single point (14 atoms, 200 k-points): 25 s on 16 vCPUs (AMD EPYC).", "Together these used 18 vCPU-minutes."]}}